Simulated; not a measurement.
{"formula": "WFe5Al2", "space_group": "I4/mmm", "property": "Bader charges", "method": {"name": "r²SCAN, with Bader's analysis of the density", "program": "our DFT code", "known_error": "In our tests on over 100 crystals, our DFT code's and VASP's mean charges of an element differed by 0.01 e in the median, and by about 0.3 e at most, in perchlorates, where our DFT code's match a calculation with all the electrons."}, "notes": ["Sites are numbered by element in the order of the structure's list, and are given only where an element's atoms differ by 0.05 e or more.", "A range is over the atoms of one site, which the magnetic order or its distortion makes unlike.", "A Bader charge is not an oxidation state: in a salt it's usually smaller, and in an alloy it also counts how the atoms share the space.", "Our own script averages the atoms' charges, and gives any maximum of the density on a bond between two like atoms of a non-metal or metalloid to those atoms.", "Electrons between the atoms, as in an electride, count as an atom's unless the density has a maximum there.", "The values leave out spin–orbit coupling.", "The remaining notes are on the crystal's structure and ground state.", "r²SCAN puts the magnetic metals Cr, Fe and Co too low in energy beside many of their compounds, so one that has been made can seem unstable, most of all where that element is among its competing phases.", "r²SCAN can give a metal moments that are too large, or that the real one lacks, and can choose the wrong order."], "caution": "The crystal's structure or ground state is in some doubt; see the notes after the results.", "structure": {"cell": {"a": 4.206, "c": 11.44}, "sites": [["W", "2a", 0, 0, 0], ["Fe", "2b", 0, 0, 0.5], ["Fe", "8g", 0, 0.5, 0.1238], ["Al", "4e", 0, 0, 0.2513]], "relaxed_in": "r²SCAN", "starting_structure": "a calculated one from the Alexandria database"}, "values": {"mean_charges_e": {"W": -0.02, "Fe": -0.55, "Al": 1.39}, "charges_of_unlike_sites_e": {"Fe1": 0.1, "Fe2": {"from": -0.76, "to": -0.67}}, "mean_basin_volumes_Å3": {"W": 16.3, "Fe": 13.9, "Al": 7.8}}, "ground_state": {"method": "r²SCAN", "program": "our DFT code", "energy_above_hull_meV_per_atom": 148, "magnetic_order": "antiferromagnetic", "kind_of_order_is_decided_in_this_method": false}, "notes_on_the_results": {"notes": ["The remaining notes are on the crystal's structure and ground state.", "The magnetic order is undecided, since the lowest states are too close to rank with confidence.", "In its magnetic order, a distortion strains the crystal by up to 0.9% and shifts atoms by up to 0.03 Å, which is averaged out in the structure that is given."]}, "run_times": {"this_property": ["Our DFT code, r²SCAN single point with Bader charges (16 atoms, 480 k-points, spin-polarised): 75 s on 16 vCPUs (AMD EPYC)."]}}